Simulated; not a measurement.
{"formula": "RuSe2", "space_group": "Pa-3", "property": "relaxed structure and ground state", "method": {"name": "revPBE", "program": "dft", "in_general": "The crystal is relaxed with density functional theory in a plane-wave PAW code, using revPBE, a GGA functional, with spin. DFT starts from a learned potential's guess (PET-MAD or PET-OMat) where that lies near the starting structure, and from the starting structure too where the guess goes far. A few collinear magnetic orders are tried wherever a moment survives, and the relaxation keeps the starting symmetry unless such an order lowers it. All this is at 0 K, for perfectly ordered crystals, without zero-point energy, spin–orbit coupling, a Hubbard U or long-range dispersion forces."}, "structure": {"cell": {"a": 6.026}, "sites": [["Ru", "4a", 0, 0, 0], ["Se", "8c", 0.3793, 0.3793, 0.3793]], "relaxed_in": "revPBE", "starting_structure": "a measured one from the Crystallography Open Database", "before_relaxation": {"space_group": "Pa-3", "cell": {"a": 5.934}, "sites": [["Ru", "4a", 0, 0, 0], ["Se", "8c", 0.3807, 0.3807, 0.3807]]}}, "values": {"volume_Å3_per_atom": 18.23, "density_g_per_cm3": 7.86, "formation_energy_eV_per_atom": -0.328, "band_gap_eV": 0.3, "least_direct_gap_eV": 0.64, "magnetic_order": "none"}, "measured": ["Measured at an unlisted temperature: a = 5.934 Å (Lutz et al., Acta Crystallographica C, 1990; COD 9014395). The relaxed volume is 4.7% larger. In the measured cell, the relaxed fractional coordinates put every atom within 0.02 Å of its measured place."], "notes_on_the_results": {"notes": ["Relaxed RuSe₂: space group Pa-3, 12 atoms in the primitive cell, 18.23 Å³ per atom, 7.86 g/cm³", "Neighbours: Ru has 6 Se at 2.51 Å [RuSe₆ octahedron, angles 85 to 95°]. Se has 3 Ru at 2.51 Å and 1 Se at 2.52 Å.", "Formation energy: −0.328 eV per atom, from hcp Ru (space group P6_3/mmc) and trigonal Se (space group P3_121).", "Magnetism: no moments survive from a start with parallel spins.", "Band gap (revPBE): 0.30 eV, indirect, from a point near k = (0.4, 0, 0) to Γ. The least direct gap is 0.64 eV, at Γ. Here k is in the reciprocal axes of the conventional cell."]}, "run_times": {"this_calculation": ["revPBE single point, 5 runs (12 atoms): from 3 s (54 k-points, light settings) to 9 s (250 k-points) on 4 vCPUs, summing to 32 s.", "revPBE relaxation (12 atoms, 5×5×5 k-mesh, 5 steps): 7 s on 4 vCPUs (AMD EPYC).", "revPBE single point with band energies, 2 runs (12 atoms, 5×5×5 k-mesh): 8 s (bands at 12 k-points) and 11 s (bands at 48 k-points) on 4 vCPUs (Intel Xeon).", "Together these used 3.9 vCPU-minutes."]}}